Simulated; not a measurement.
{"formula": "Sr2AuZn2", "space_group": "C2/m", "property": "plasma frequency and Fermi velocity", "method": {"name": "r²SCAN", "program": "The DFT code and BoltzTraP2 26.3.1", "known_error": "In our tests on 28 metals, its plasma frequencies missed the measured ones by 13% in the median and were mostly too high, most of all in the magnets Fe and FeSn, at 1.7 and 2.6 times the measured."}, "notes": ["BoltzTraP2 interpolated the bands from 5931 irreducible k-points. The sums over the Fermi surface are at 300 K, without spin–orbit coupling. The plasma frequency is Drude's, unscreened. All electrons are taken to have one mean free path λ, which isn't calculated. Correlations that make electrons heavier are left out."], "structure": {"cell": {"a": 11.597, "b": 4.492, "c": 11.85, "beta": 116.88}, "sites": [["Sr", "4i", 0.0947, 0, 0.389], ["Sr", "4i", 0.2984, 0, 0.8564], ["Au", "4i", 0.4248, 0, 0.1803], ["Zn", "4i", 0.0414, 0, 0.9169], ["Zn", "4i", 0.3911, 0, 0.3891]], "relaxed_in": "r²SCAN", "starting_structure": "a calculated one from the Alexandria database"}, "values": {"plasma_frequency_eV": 3.26, "rms_fermi_velocity_1e5_m_per_s": 4.45, "resistivity_times_mean_free_path_1e-16_ohm_m2": 23.0, "lowest_plasma_frequency_eV": 2.41, "highest_plasma_frequency_eV": 3.82, "resistivity_times_mean_free_path_along_best_axis_1e-16_ohm_m2": 16.8, "resistivity_times_mean_free_path_along_worst_axis_1e-16_ohm_m2": 37.7}, "ground_state": {"method": "r²SCAN", "program": "dft", "energy_above_hull_meV_per_atom": 26, "magnetic_order": "none"}, "notes_on_the_results": {"notes": ["The plasma frequency is 3.82 eV along b, 3.39 at 8° from the normal to the ab plane and 2.41 at 8° from a, with a root mean square of 3.26. On their own k-mesh, these sums have 0.57 states per eV and atom at the Fermi level.", "The resistivity times λ is 16.8 × 10⁻¹⁶ Ω m² along b, 22.5 at 3° from the normal to the ab plane and 37.7 at 3° from a, with a harmonic mean of 23.0."]}, "run_times": {"this_property": ["r²SCAN single point with band energies, 12 runs (10 atoms, 200 k-points): from 15 s (bands at 82 k-points) to 65 s (bands at 1,713 k-points) on 16 vCPUs (AMD EPYC), summing to 7.9 min.", "BoltzTraP2, band interpolation and Boltzmann transport, 4 runs (10 atoms, 7 bands): from 3 s (82 irreducible k-points) to 15 s (1,713 irreducible k-points) on 4 vCPUs (AMD EPYC), summing to 25 s.", "BoltzTraP2, band interpolation and Boltzmann transport (10 atoms, 7 bands, 5,931 irreducible k-points): 3.6 min on 32 vCPUs (AMD EPYC).", "Together these used 4.1 vCPU-hours."]}}